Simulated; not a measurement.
{"formula": "NbRhTe5", "space_group": "Cmcm", "property": "relaxed structure and formation energy", "method": {"name": "r²SCAN+rVV10", "program": "dft", "known_error": "On layered crystals in our tests, it missed measured formation enthalpies by 0.08 eV per atom and volumes by 1.9% on average. Its competing phases and elements may have used any of our builds. Put on one zero, their energies agreed within 0.13 meV per atom in nine of ten, but about one magnetic run in fifty ended in another state."}, "notes": ["A learned potential took the relaxation's first steps, and DFT finished it. No distortion of lower symmetry was looked for, except any that an order of spins or orbitals brings, so the crystal may be unstable against one.", "The values with spin–orbit coupling rest on a further run, with no atom moved. All the others leave it out.", "The hull is built from a list of measured and predicted phases of these elements, in the same method. Most of those were relaxed by a learned potential and then loosely by DFT, which in a few left the potential's cell as it was.", "In our tests the cohesive energies of 22 transition metals missed by 0.4 eV per atom on average, and a compound carries its elements' errors in proportion.", "The states at the Fermi level are averaged over about 0.1 eV.", "A label such as Te1 counts that element's sites, in the structure's order.", "The formation energy is relative to fcc Rh, bcc Nb and trigonal Te.", "Our list of phases has no other structure of this formula, so none was compared."], "values": {"formation_energy_eV_per_atom": -0.422, "energy_above_hull_meV_per_atom": 41, "cohesive_energy_eV_per_atom": 4.01, "band_gap_eV": 0.0, "states_at_fermi_level_per_eV_per_atom": 0.39, "unenhanced_sommerfeld_coefficient_mJ_per_K2_per_mol_of_atoms": 0.92, "density_g_per_cm3": 7.29, "volume_Å3_per_atom": 27.13, "magnetic_order": "none", "formation_energy_with_spin_orbit_eV_per_atom": -0.42, "band_gap_with_spin_orbit_eV": 0.0, "states_at_fermi_level_with_spin_orbit_per_eV_per_atom": 0.39, "dimensions_of_bonding": 2, "is_polar": false, "nearest_neighbours_Å": {"Rh–Te": 2.62, "Nb–Te": 2.81}, "neighbours": {"Rh": "6 Te (2 at 2.62 and 4 at 2.65 Å) [RhTe₆ octahedron, angles 83 to 97°]", "Nb": "8 Te (2 at 2.81, 4 at 2.87 and 2 at 2.97 Å)", "Te1": "2 Nb at 2.81 Å (81° apart) and 4 Te at 3.36 Å", "Te2": "1 Rh at 2.62 Å, 2 Nb at 2.87 Å and 1 Te at 3.26 Å", "Te3": "2 Rh at 2.65 Å (87° apart), 1 Nb at 2.97 Å and 2 Te at 3.36 Å"}, "shortest_distances_of_other_pairs_Å": {"Rh–Rh": 3.66, "Nb–Nb": 3.66}, "lowest_mixture_of_other_formulas": [{"formula": "NbRhTe4", "space_group": "Pmn2_1", "share_of_atoms": 0.429, "formation_energy_eV_per_atom": -0.522, "structure_is_by_analogy": true}, {"formula": "NbTe4", "space_group": "P4/ncc", "share_of_atoms": 0.357, "formation_energy_eV_per_atom": -0.385, "structure_is_from": "the Materials Project"}, {"formula": "RhTe2", "space_group": "C2/m", "share_of_atoms": 0.214, "formation_energy_eV_per_atom": -0.479, "structure_is_by_analogy": true}], "energy_above_that_mixture_meV_per_atom": 41}, "structure": {"cell": {"a": 3.664, "b": 13.256, "c": 15.643}, "sites": [["Rh", "4a", 0, 0, 0], ["Nb", "4c", 0, 0.4853, 0.25], ["Te", "4c", 0, 0.8249, 0.25], ["Te", "8f", 0, 0.0978, 0.1457], ["Te", "8f", 0, 0.3885, 0.0784]], "relaxed_in": "r²SCAN+rVV10", "before_relaxation": {"source": "a calculated one, made by putting other elements into a structure from the Materials Project or the Crystallography Open Database and relaxing it with the learned potential PET-OMat", "space_group": "Cmcm", "cell": {"a": 3.671, "b": 13.766, "c": 15.781}, "sites": [["Rh", "4a", 0, 0, 0], ["Nb", "4c", 0, 0.4878, 0.25], ["Te", "4c", 0, 0.8311, 0.25], ["Te", "8f", 0, 0.0972, 0.1457], ["Te", "8f", 0, 0.3932, 0.0801]]}}, "notes_on_the_results": {"notes": ["Through its 6 Te, Rh shares edges with 2 Rh and 4 Nb. Through its 8 Te, Nb shares faces with 2 Nb, and edges with 4 Rh.", "The strongest bonds, judged by their lengths, form layers, and the shortest contact between those is Te–Te at 3.88 Å.", "The RhTe₂ in the mixture lies 24 meV per atom below a measured form, which is in space group Pa-3 (COD 4124648).", "No lower state came from starting with parallel spins."]}, "run_times": {"relaxation_and_ground_state": ["The learned potential PET-MAD, first guess at the structure, which DFT may not use (14 atoms): 10 s on 4 vCPUs (Intel Xeon).", "r²SCAN+rVV10 single point, 4 runs (14 atoms): from 16 s (96 k-points, light settings) to 37 s (96 k-points, spin-polarised, light settings) on 4 vCPUs, summing to 1.7 min.", "r²SCAN+rVV10 relaxation, 2 runs (14 atoms): 24 s (120 k-points, 7 steps) and 35 s (324 k-points, 5 steps) on 16 vCPUs (AMD EPYC).", "r²SCAN+rVV10 single point with band energies (14 atoms, 225 k-points, bands at 130 k-points): 46 s on 4 vCPUs (AMD EPYC 9R45).", "r²SCAN+rVV10 single point with density of states (14 atoms, 54 k-points, 432-point k-mesh for the density of states): 17 s on 16 vCPUs (AMD EPYC).", "r²SCAN+rVV10+SOC single point with density of states (14 atoms, 54 k-points, 432-point k-mesh for the density of states): 2.3 min on 16 vCPUs (Intel Xeon).", "Together these used 67 vCPU-minutes."]}}